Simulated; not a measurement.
{"formula": "V2RuGe", "space_group": "P2_1/m", "property": "Mössbauer parameters", "of": {"nucleus": "99Ru"}, "method": {"name": "r²SCAN", "program": "dft", "known_error": "In our tests its isomer shifts missed 11 measured ones by 0.06 mm/s on average, of a range of 1.9."}, "notes": ["The parameters are for atoms at rest. Velocities are for the γ ray of 89.4 keV. The coupling is eQVzz, for the excited level's tabulated quadrupole moment Q of +231 mb (Stone, IAEA, INDC(NDS)-0833, 2021).", "The isomer shift is against Ru metal, from the density at the nucleus by a straight line that is fitted to the measured shifts of 11 sites. Four of those are complex ions, which we calculated in salts of our own choice. We haven't compared this nucleus's calculated couplings with measured ones."], "structure": {"cell": {"a": 4.968, "b": 4.253, "c": 5.074, "beta": 96.88}, "sites": [["V", "2e", 0.1181, 0.25, 0.4496], ["V", "2e", 0.1412, 0.25, 0.9446], ["Ru", "2e", 0.6311, 0.25, 0.1981], ["Ge", "2e", 0.6537, 0.25, 0.7049]], "relaxed_in": "r²SCAN", "starting_structure": "a calculated one from the Alexandria database"}, "values": {"sites": {"Ru": {"isomer_shift_mm_per_s": -0.26, "quadrupole_coupling_mm_per_s": -0.44, "Vzz_1e21_V_per_m2": -5.64, "asymmetry": 0.69, "Vzz_axis": "at 63° to its shortest bond (to Ge)"}}}, "ground_state": {"method": "r²SCAN", "program": "dft", "energy_above_hull_meV_per_atom": 84, "magnetic_order": "none"}, "notes_on_the_results": {"notes": ["By Löwdin's projections, Ru's d orbitals hold 7.46 electrons, and dxy + dx²−y² − (dxz + dyz)/2 − dz² is −0.02, with z along the axis of Vzz. These counts move charge from anions to cations, so they compare only between sites with like neighbours, and to about 0.03 electron. A positive imbalance makes Vzz more positive, but uneven p orbitals, which aren't counted, often outweigh it.", "The remaining notes are on the crystal's structure and ground state.", "Another structure of this formula, one built by analogy with a form of V₂FeGe, in space group Ama2, lies 70 meV per atom below the crystal."]}, "run_times": {"this_property": ["r²SCAN single point with electric field gradients, 2 runs (8 atoms): 11 s (1,800 k-points) and 52 s (3,696 k-points) on 16 vCPUs.", "r²SCAN single point (8 atoms, 840 k-points): 17 s on 16 vCPUs (Intel Xeon).", "Together these used 21 vCPU-minutes."]}}